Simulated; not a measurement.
{"material": "monolayer InSe on Ru(10-11)", "family": "contacts to monolayer semiconductors", "design": {"channel": "InSe", "contact": "Ru", "face": "(10-11)"}, "system": "monolayer InSe on Ru(10-11)", "channel": "InSe", "contact": "Ru", "contact_structure": "hcp", "contact_face": "(10-11)", "method": "One unstrained sheet on a slab of the contact, relaxed in r²SCAN+rVV10 by our DFT code, with 0.1 eV of Gaussian smearing, from a structure that the learned potential PET-MAD had chosen and relaxed. The free sheet's HSE06 band edges, with spin–orbit shifts from r²SCAN in VASP, are placed by the electrostatic potential at the sheet's innermost atoms. The values are the cells' weighted mean.", "check_against_measurements": {"summary": "Against published spectra of 18 monolayers on clean conductors (such as those of Bruix et al.), hole barriers were 0.20 eV off (root mean square, and 0.64 at worst), and the change from one channel to another 0.13 eV off, while three monolayer transistors' electron barriers (Xing et al. and Liu et al.) were 0.16 to 0.63 eV under the calculated ones. The change from one contact to another is much less sure: in those spectra it was 0.23 eV off, no better than predicting no change (0.20), and in devices, mostly of thicker flakes that were calculated as one sheet, it was 0.34 eV off against 0.42, a gain that rests on one laboratory's series, with only 5 of 14 large calculated changes measured at half their size or more. One more measured contact gave no result, as its relaxation didn't settle. A later comparison, with one spectrum each of MoSSe, WSSe, PtTe₂, phosphorene, arsenene and PbI₂ (such as that of Sakano et al.), was worse: their hole barriers were 0.38 eV off (0.73 for phosphorene), and a change of channel 0.41 eV, against 0.73 for predicting none. Beyond those, only the dichalcogenides of Mo and W, PtSe₂, InSe and GaSe were compared. The other properties, the metallic compounds and most of the other contacts weren't.", "properties": {"electron barrier": {"bar": "missed, with an error of 0.23 eV in a change of contact in spectra, against 0.20 for predicting no change, though it met the bar in devices and, over all the spectra, for a change of channel", "least_change_taken_as_resolved": "0.45 eV"}, "hole barrier": {"bar": "missed, with an error of 0.23 eV in a change of contact in spectra, against 0.20 for predicting no change, though it met the bar in devices and, over all the spectra, for a change of channel", "least_change_taken_as_resolved": "0.45 eV"}}, "failed": {"a barrier's change between two contacts, against spectra": "an error in a change of 0.23 eV, against a bar of 0.40 and 0.20 for predicting no change, though it beat that against devices"}}, "limits": "This is an ideal, clean and static contact to an undoped sheet, unlike a metal that is evaporated straight onto one. The free sheet's edges are moved rigidly, which leaves out the contact's screening of the gap and the mixing of their states. Barriers read from transistors can be far lower. Only pure Fe, Co and Ni have spin, and no charge density wave is looked for, though a contact's free top layer can relax into one. The sheet can shift one thin slab's work function by up to about 0.3 eV.", "caution": "Some of these results are doubtful; see the notes after them.", "definitions": "The electron barrier is the sheet's conduction edge less the Fermi level, and the hole barrier the Fermi level less its valence edge. The spacing is between the two facing planes of atoms. The work of separation parts the two without letting either relax.", "free_sheet": {"structure": "GaSe type", "lattice_A": [4.007, 4.007], "ionisation_energy_eV": 6.473, "electron_affinity_eV": 4.061}, "values": {"electron_barrier_eV": 1.02, "hole_barrier_eV": 1.392, "work_function_of_slab_underside_eV": 5.084, "vacuum_level_change_on_adding_sheet_eV": 0.048, "rigid_work_of_separation_J_per_m2": 3.608, "spacing_between_outer_planes_A": 1.837}, "cells": [{"contact_thickness": "10 planes", "contact_strains": [0.0073, -0.0326], "area_A2": 152.96, "weight": 0.5, "values": {"electron_barrier_eV": 1.02, "hole_barrier_eV": 1.392, "work_function_of_slab_underside_eV": 5.084, "vacuum_level_change_on_adding_sheet_eV": 0.049, "rigid_work_of_separation_J_per_m2": 3.618, "spacing_between_outer_planes_A": 1.837}, "largest_force_eV_per_A": 0.032, "structure_from_learned_potential": {"cell_A": [[-2.004, 10.411, 0.0], [-14.025, -3.47, 0.0], [0.0, 0.0, 30.389]], "symbols": ["In", "In", "Se", "Se", "In", "In", "Se", "Se", "In", "In", "Se", "Se", "In", "In", "Se", "Se", "In", "In", "Se", "Se", "In", "In", "Se", "Se", "In", "In", "Se", "Se", "In", "In", "Se", "Se", "In", "In", "Se", "Se", "In", "In", "Se", "Se", "In", "In", "Se", "Se", "Ru", "Ru", "Ru", "Ru", "Ru", "Ru", "Ru", "Ru", "Ru", "Ru", "Ru", "Ru", "Ru", "Ru", "Ru", "Ru", "Ru", "Ru", "Ru", "Ru", "Ru", "Ru", "Ru", "Ru", "Ru", "Ru", "Ru", "Ru", "Ru", "Ru", "Ru", "Ru", "Ru", "Ru", "Ru", "Ru", "Ru", "Ru", "Ru", "Ru", "Ru", "Ru", "Ru", "Ru", "Ru", "Ru", "Ru", "Ru", "Ru", "Ru", "Ru", "Ru", "Ru", "Ru", "Ru", "Ru", "Ru", "Ru", "Ru", "Ru", "Ru", "Ru", "Ru", "Ru", "Ru", "Ru", "Ru", "Ru", "Ru", "Ru", "Ru", "Ru", "Ru", "Ru", "Ru", "Ru", "Ru", "Ru", "Ru", "Ru", "Ru", "Ru", "Ru", "Ru", "Ru", "Ru", "Ru", "Ru", "Ru", "Ru", "Ru", "Ru", "Ru", "Ru", "Ru", "Ru", "Ru", "Ru", "Ru", "Ru", "Ru", "Ru", "Ru", "Ru", "Ru", "Ru", "Ru", "Ru", "Ru", "Ru", "Ru", "Ru", "Ru", "Ru", "Ru", "Ru", "Ru", "Ru", "Ru", "Ru"], "positions_A": [[-22.988, 4.669, 22.029], [-22.986, 4.986, 19.178], [-22.871, 6.97, 23.389], [-22.802, 7.024, 17.239], [-24.901, 8.164, 22.114], [-24.87, 7.74, 19.292], [-24.949, 10.496, 23.364], [-24.804, 9.645, 16.956], [-19.122, 4.627, 21.279], [-19.646, 5.279, 18.518], [-18.708, 6.932, 22.516], [-19.38, 7.804, 17.557], [-20.983, 8.081, 21.956], [-21.505, 8.377, 19.254], [-20.648, 10.567, 22.682], [-21.686, 10.616, 17.906], [-22.959, 11.621, 21.939], [-23.693, 11.695, 19.233], [-22.802, 14.022, 23.08], [-23.323, 13.779, 17.32], [-14.777, 4.381, 20.937], [-14.761, 3.377, 18.136], [-15.031, 6.68, 22.326], [-14.25, 6.092, 17.037], [-16.837, 7.95, 20.849], [-16.57, 7.957, 17.958], [-17.016, 10.276, 22.116], [-16.168, 10.796, 17.661], [-18.972, 11.493, 20.713], [-19.046, 11.386, 17.765], [-18.953, 13.759, 22.084], [-19.423, 14.538, 17.266], [-10.947, 4.61, 21.975], [-10.448, 4.656, 19.207], [-10.976, 6.935, 23.278], [-10.83, 6.951, 17.9], [-12.834, 8.109, 21.803], [-13.126, 7.868, 18.999], [-12.987, 10.348, 23.22], [-12.712, 10.0, 17.286], [-14.77, 11.543, 21.696], [-13.92, 11.733, 19.046], [-15.162, 13.853, 22.874], [-14.052, 13.861, 17.341], [0.069, 0.046, 15.516], [-0.416, 2.621, 15.527], [-4.89, 0.584, 15.574], [-9.432, -1.44, 15.429], [-0.917, 5.232, 15.666], [-5.406, 3.22, 15.492], [-9.957, 1.149, 15.452], [-1.45, 7.834, 15.579], [-5.948, 5.784, 15.449], [-10.436, 3.812, 15.504], [-6.422, 8.4, 15.483], [-10.919, 6.4, 15.494], [-13.368, 7.334, 15.111], [-11.908, -0.501, 15.134], [-2.356, 0.971, 15.187], [-6.879, -1.085, 15.121], [-12.411, 2.113, 15.156], [-2.863, 3.557, 15.17], [-7.352, 1.535, 15.214], [-12.893, 4.747, 15.2], [-3.395, 6.128, 15.235], [-7.863, 4.144, 15.114], [-3.898, 8.79, 15.155], [-8.405, 6.732, 15.145], [-14.676, 5.807, 13.477], [-13.173, -2.001, 13.477], [-3.656, -0.556, 13.477], [-10.168, 7.831, 13.477], [-13.674, 0.601, 13.477], [-4.157, 2.047, 13.477], [-8.665, 0.023, 13.477], [-14.175, 3.204, 13.477], [-4.658, 4.65, 13.477], [-9.166, 2.626, 13.477], [-5.159, 7.253, 13.477], [-9.667, 5.228, 13.477], [-12.113, 6.196, 13.148], [-10.61, -1.612, 13.148], [-1.093, -0.166, 13.148], [-7.605, 8.22, 13.148], [-11.111, 0.991, 13.148], [-1.594, 2.437, 13.148], [-6.102, 0.412, 13.148], [-11.612, 3.593, 13.148], [-2.095, 5.039, 13.148], [-6.603, 3.015, 13.148], [-2.596, 7.642, 13.148], [-7.104, 5.618, 13.148], [-13.323, 4.673, 11.386], [-13.824, 7.276, 11.386], [-4.307, 8.722, 11.386], [-8.815, 6.697, 11.386], [-12.321, -0.533, 11.386], [-2.804, 0.913, 11.386], [-7.312, -1.111, 11.386], [-12.822, 2.07, 11.386], [-3.305, 3.516, 11.386], [-7.813, 1.492, 11.386], [-3.806, 6.119, 11.386], [-8.314, 4.094, 11.386], [-10.76, 5.062, 11.058], [-11.261, 7.665, 11.058], [-15.769, 5.641, 11.058], [-6.252, 7.087, 11.058], [-9.758, -0.143, 11.058], [-14.266, -2.168, 11.058], [-4.749, -0.722, 11.058], [-10.259, 2.46, 11.058], [-14.767, 0.435, 11.058], [-5.25, 1.881, 11.058], [-15.268, 3.038, 11.058], [-5.751, 4.484, 11.058], [-11.97, 3.539, 9.287], [-12.471, 6.142, 9.287], [-2.954, 7.588, 9.287], [-7.462, 5.563, 9.287], [-10.968, -1.666, 9.287], [-1.451, -0.22, 9.287], [-7.963, 8.166, 9.287], [-11.469, 0.936, 9.287], [-1.952, 2.382, 9.287], [-6.46, 0.358, 9.287], [-2.453, 4.985, 9.287], [-6.961, 2.961, 9.287], [-9.407, 3.928, 8.985], [-9.908, 6.531, 8.985], [-14.416, 4.507, 8.985], [-4.899, 5.953, 8.985], [-8.405, -1.277, 8.985], [-14.917, 7.11, 8.985], [-5.4, 8.555, 8.985], [-8.906, 1.326, 8.985], [-13.414, -0.699, 8.985], [-3.897, 0.747, 8.985], [-13.915, 1.904, 8.985], [-4.398, 3.35, 8.985], [-10.617, 2.405, 7.265], [-11.118, 5.008, 7.265], [-1.601, 6.454, 7.265], [-6.109, 4.429, 7.265], [-11.619, 7.61, 7.265], [-2.102, 9.056, 7.265], [-6.61, 7.032, 7.265], [-10.116, -0.198, 7.265], [-0.599, 1.248, 7.265], [-5.107, -0.776, 7.265], [-1.1, 3.851, 7.265], [-5.608, 1.827, 7.265], [-8.054, 2.794, 7.0], [-8.555, 5.397, 7.0], [-13.063, 3.373, 7.0], [-3.546, 4.819, 7.0], [-9.056, 8.0, 7.0], [-13.564, 5.976, 7.0], [-4.047, 7.422, 7.0], [-7.553, 0.192, 7.0], [-12.061, -1.832, 7.0], [-2.544, -0.387, 7.0], [-12.562, 0.77, 7.0], [-3.045, 2.216, 7.0]]}, "structure_after_dft": {"cell_A": [[-2.004, 10.411, 0.0], [-14.025, -3.47, 0.0], [0.0, 0.0, 30.389]], "symbols": ["In", "In", "Se", "Se", "In", "In", "Se", "Se", "In", "In", "Se", "Se", "In", "In", "Se", "Se", "In", "In", "Se", "Se", "In", "In", "Se", "Se", "In", "In", "Se", "Se", "In", "In", "Se", "Se", "In", "In", "Se", "Se", "In", "In", "Se", "Se", "In", "In", "Se", "Se", "Ru", "Ru", "Ru", "Ru", "Ru", "Ru", "Ru", "Ru", "Ru", "Ru", "Ru", "Ru", "Ru", "Ru", "Ru", "Ru", "Ru", "Ru", "Ru", "Ru", "Ru", "Ru", "Ru", "Ru", "Ru", "Ru", "Ru", "Ru", "Ru", "Ru", "Ru", "Ru", "Ru", "Ru", "Ru", "Ru", "Ru", "Ru", "Ru", "Ru", "Ru", "Ru", "Ru", "Ru", "Ru", "Ru", "Ru", "Ru", "Ru", "Ru", "Ru", "Ru", "Ru", "Ru", "Ru", "Ru", "Ru", "Ru", "Ru", "Ru", "Ru", "Ru", "Ru", "Ru", "Ru", "Ru", "Ru", "Ru", "Ru", "Ru", "Ru", "Ru", "Ru", "Ru", "Ru", "Ru", "Ru", "Ru", "Ru", "Ru", "Ru", "Ru", "Ru", "Ru", "Ru", "Ru", "Ru", "Ru", "Ru", "Ru", "Ru", "Ru", "Ru", "Ru", "Ru", "Ru", "Ru", "Ru", "Ru", "Ru", "Ru", "Ru", "Ru", "Ru", "Ru", "Ru", "Ru", "Ru", "Ru", "Ru", "Ru", "Ru", "Ru", "Ru", "Ru", "Ru", "Ru", "Ru", "Ru", "Ru"], "positions_A": [[-22.805, 4.711, 22.029], [-24.137, 5.609, 19.681], [-22.552, 7.035, 23.403], [-22.711, 7.045, 17.246], [-24.739, 8.297, 22.516], [-24.646, 8.462, 19.708], [-24.735, 10.721, 23.558], [-24.797, 9.692, 16.918], [-19.041, 4.748, 20.74], [-19.544, 5.534, 18.007], [-18.522, 6.896, 22.231], [-19.434, 8.171, 17.493], [-20.776, 8.13, 21.763], [-21.782, 8.796, 19.227], [-20.429, 10.591, 22.644], [-21.493, 11.209, 17.678], [-22.755, 11.64, 21.94], [-23.638, 11.374, 19.321], [-22.492, 14.142, 22.759], [-23.447, 13.875, 17.272], [-14.569, 4.379, 20.726], [-14.6, 3.259, 18.042], [-14.649, 6.818, 21.834], [-14.316, 6.058, 17.008], [-16.706, 8.081, 20.7], [-16.56, 8.137, 17.865], [-16.845, 10.304, 22.128], [-15.366, 11.031, 17.004], [-18.785, 11.45, 20.652], [-18.674, 11.248, 17.746], [-18.886, 13.888, 21.676], [-19.313, 14.407, 17.253], [-10.784, 4.798, 22.173], [-10.315, 5.078, 19.419], [-10.753, 7.078, 23.508], [-10.939, 7.146, 17.942], [-12.323, 8.38, 21.787], [-13.458, 8.042, 19.05], [-12.902, 10.459, 23.366], [-12.458, 10.105, 17.316], [-14.619, 11.569, 21.672], [-13.388, 12.004, 19.224], [-15.052, 13.932, 22.772], [-13.874, 14.121, 17.605], [0.029, 0.049, 15.485], [-0.485, 2.585, 15.483], [-4.928, 0.578, 15.562], [-9.443, -1.454, 15.404], [-0.958, 5.239, 15.587], [-5.455, 3.189, 15.44], [-9.979, 1.148, 15.436], [-1.458, 7.818, 15.552], [-5.995, 5.789, 15.572], [-10.472, 3.815, 15.515], [-6.468, 8.389, 15.484], [-10.956, 6.417, 15.508], [-13.406, 7.322, 15.133], [-11.905, -0.518, 15.218], [-2.413, 0.95, 15.175], [-6.902, -1.081, 15.118], [-12.419, 2.124, 15.155], [-2.911, 3.569, 15.15], [-7.385, 1.521, 15.255], [-12.901, 4.731, 15.196], [-3.412, 6.146, 15.177], [-7.902, 4.145, 15.129], [-3.916, 8.762, 15.193], [-8.433, 6.73, 15.113], [-14.676, 5.807, 13.489], [-13.173, -2.001, 13.489], [-3.656, -0.556, 13.489], [-10.168, 7.831, 13.489], [-13.674, 0.601, 13.489], [-4.157, 2.047, 13.489], [-8.665, 0.023, 13.489], [-14.175, 3.204, 13.489], [-4.658, 4.65, 13.489], [-9.166, 2.626, 13.489], [-5.159, 7.253, 13.489], [-9.667, 5.228, 13.489], [-12.113, 6.196, 13.135], [-10.61, -1.612, 13.135], [-1.093, -0.166, 13.135], [-7.605, 8.22, 13.135], [-11.111, 0.991, 13.135], [-1.594, 2.437, 13.135], [-6.102, 0.412, 13.135], [-11.612, 3.593, 13.135], [-2.095, 5.039, 13.135], [-6.603, 3.015, 13.135], [-2.596, 7.642, 13.135], [-7.104, 5.618, 13.135], [-13.323, 4.673, 11.397], [-13.824, 7.276, 11.397], [-4.307, 8.722, 11.397], [-8.815, 6.697, 11.397], [-12.321, -0.533, 11.397], [-2.804, 0.913, 11.397], [-7.312, -1.111, 11.397], [-12.822, 2.07, 11.397], [-3.305, 3.516, 11.397], [-7.813, 1.492, 11.397], [-3.806, 6.119, 11.397], [-8.314, 4.094, 11.397], [-10.76, 5.062, 11.072], [-11.261, 7.665, 11.072], [-15.769, 5.641, 11.072], [-6.252, 7.087, 11.072], [-9.758, -0.143, 11.072], [-14.266, -2.168, 11.072], [-4.749, -0.722, 11.072], [-10.259, 2.46, 11.072], [-14.767, 0.435, 11.072], [-5.25, 1.881, 11.072], [-15.268, 3.038, 11.072], [-5.751, 4.484, 11.072], [-11.97, 3.539, 9.31], [-12.471, 6.142, 9.31], [-2.954, 7.588, 9.31], [-7.462, 5.563, 9.31], [-10.968, -1.666, 9.31], [-1.451, -0.22, 9.31], [-7.963, 8.166, 9.31], [-11.469, 0.936, 9.31], [-1.952, 2.382, 9.31], [-6.46, 0.358, 9.31], [-2.453, 4.985, 9.31], [-6.961, 2.961, 9.31], [-9.407, 3.928, 8.993], [-9.908, 6.531, 8.993], [-14.416, 4.507, 8.993], [-4.899, 5.953, 8.993], [-8.405, -1.277, 8.993], [-14.917, 7.11, 8.993], [-5.4, 8.555, 8.993], [-8.906, 1.326, 8.993], [-13.414, -0.699, 8.993], [-3.897, 0.747, 8.993], [-13.915, 1.904, 8.993], [-4.398, 3.35, 8.993], [-10.617, 2.405, 7.304], [-11.118, 5.008, 7.304], [-1.601, 6.454, 7.304], [-6.109, 4.429, 7.304], [-11.619, 7.61, 7.304], [-2.102, 9.056, 7.304], [-6.61, 7.032, 7.304], [-10.116, -0.198, 7.304], [-0.599, 1.248, 7.304], [-5.107, -0.776, 7.304], [-1.1, 3.851, 7.304], [-5.608, 1.827, 7.304], [-8.054, 2.794, 7.032], [-8.555, 5.397, 7.032], [-13.063, 3.373, 7.032], [-3.546, 4.819, 7.032], [-9.056, 8.0, 7.032], [-13.564, 5.976, 7.032], [-4.047, 7.422, 7.032], [-7.553, 0.192, 7.032], [-12.061, -1.832, 7.032], [-2.544, -0.387, 7.032], [-12.562, 0.77, 7.032], [-3.045, 2.216, 7.032]]}}, {"contact_thickness": "12 planes", "contact_strains": [0.0073, -0.0326], "area_A2": 152.96, "weight": 0.5, "values": {"electron_barrier_eV": 1.019, "hole_barrier_eV": 1.393, "work_function_of_slab_underside_eV": 5.084, "vacuum_level_change_on_adding_sheet_eV": 0.048, "rigid_work_of_separation_J_per_m2": 3.599, "spacing_between_outer_planes_A": 1.837}, "largest_force_eV_per_A": 0.038, "structure_from_learned_potential": {"cell_A": [[-2.004, 10.411, 0.0], [-14.025, -3.47, 0.0], [0.0, 0.0, 32.402]], "symbols": ["In", "In", "Se", "Se", "In", "In", "Se", "Se", "In", "In", "Se", "Se", "In", "In", "Se", "Se", "In", "In", "Se", "Se", "In", "In", "Se", "Se", "In", "In", "Se", "Se", "In", "In", "Se", "Se", "In", "In", "Se", "Se", "In", "In", "Se", "Se", "In", "In", "Se", "Se", "Ru", "Ru", "Ru", "Ru", "Ru", "Ru", "Ru", "Ru", "Ru", "Ru", "Ru", "Ru", "Ru", "Ru", "Ru", "Ru", "Ru", "Ru", "Ru", "Ru", "Ru", "Ru", "Ru", "Ru", "Ru", "Ru", "Ru", "Ru", "Ru", "Ru", "Ru", "Ru", "Ru", "Ru", "Ru", "Ru", "Ru", "Ru", "Ru", "Ru", "Ru", "Ru", "Ru", "Ru", "Ru", "Ru", "Ru", "Ru", "Ru", "Ru", "Ru", "Ru", "Ru", "Ru", "Ru", "Ru", "Ru", "Ru", "Ru", "Ru", "Ru", "Ru", "Ru", "Ru", "Ru", "Ru", "Ru", "Ru", "Ru", "Ru", "Ru", "Ru", "Ru", "Ru", "Ru", "Ru", "Ru", "Ru", "Ru", "Ru", "Ru", "Ru", "Ru", "Ru", "Ru", "Ru", "Ru", "Ru", "Ru", "Ru", "Ru", "Ru", "Ru", "Ru", "Ru", "Ru", "Ru", "Ru", "Ru", "Ru", "Ru", "Ru", "Ru", "Ru", "Ru", "Ru", "Ru", "Ru", "Ru", "Ru", "Ru", "Ru", "Ru", "Ru", "Ru", "Ru", "Ru", "Ru", "Ru", "Ru", "Ru", "Ru", "Ru", "Ru", "Ru", "Ru", "Ru", "Ru", "Ru", "Ru", "Ru", "Ru", "Ru", "Ru", "Ru", "Ru", "Ru", "Ru", "Ru", "Ru", "Ru", "Ru", "Ru", "Ru"], "positions_A": [[-22.979, 4.749, 24.029], [-23.096, 4.98, 21.186], [-22.901, 7.063, 25.354], [-22.791, 7.051, 19.337], [-24.943, 8.265, 24.104], [-24.903, 7.769, 21.29], [-24.943, 10.565, 25.402], [-24.833, 9.643, 19.032], [-19.11, 4.732, 23.355], [-19.583, 5.323, 20.58], [-18.742, 7.02, 24.622], [-19.32, 7.839, 19.618], [-20.973, 8.199, 23.99], [-21.442, 8.498, 21.256], [-20.663, 10.658, 24.795], [-21.699, 10.757, 19.943], [-22.952, 11.693, 23.999], [-23.727, 11.791, 21.307], [-22.814, 14.112, 25.106], [-23.374, 13.884, 19.421], [-14.788, 4.596, 23.072], [-14.775, 3.363, 20.323], [-14.986, 6.878, 24.488], [-14.244, 5.971, 19.057], [-16.846, 8.044, 22.983], [-16.391, 7.944, 20.123], [-17.039, 10.388, 24.236], [-16.241, 10.753, 19.705], [-18.974, 11.614, 22.814], [-19.037, 11.459, 19.836], [-18.954, 13.885, 24.192], [-19.445, 14.494, 19.346], [-10.941, 4.688, 24.014], [-10.497, 4.74, 21.235], [-10.952, 7.031, 25.291], [-11.007, 7.024, 19.969], [-12.773, 8.253, 23.808], [-13.404, 7.929, 21.057], [-12.971, 10.46, 25.284], [-12.715, 10.061, 19.376], [-14.791, 11.641, 23.802], [-14.084, 11.702, 21.105], [-15.152, 13.959, 24.956], [-14.077, 13.819, 19.402], [0.053, 0.051, 17.582], [-0.414, 2.589, 17.588], [-4.899, 0.587, 17.655], [-9.432, -1.443, 17.513], [-0.912, 5.204, 17.68], [-5.41, 3.219, 17.552], [-9.968, 1.137, 17.515], [-1.464, 7.78, 17.673], [-5.953, 5.774, 17.531], [-10.433, 3.816, 17.586], [-6.43, 8.404, 17.553], [-10.923, 6.404, 17.568], [-13.378, 7.346, 17.185], [-11.908, -0.504, 17.211], [-2.353, 0.962, 17.257], [-6.878, -1.088, 17.199], [-12.416, 2.113, 17.222], [-2.864, 3.551, 17.233], [-7.349, 1.531, 17.292], [-12.892, 4.729, 17.281], [-3.41, 6.107, 17.302], [-7.873, 4.15, 17.2], [-3.901, 8.774, 17.234], [-8.414, 6.732, 17.266], [-14.676, 5.807, 15.558], [-13.173, -2.001, 15.558], [-3.656, -0.556, 15.558], [-10.168, 7.831, 15.558], [-13.674, 0.601, 15.558], [-4.157, 2.047, 15.558], [-8.665, 0.023, 15.558], [-14.175, 3.204, 15.558], [-4.658, 4.65, 15.558], [-9.166, 2.626, 15.558], [-5.159, 7.253, 15.558], [-9.667, 5.228, 15.558], [-12.113, 6.196, 15.225], [-10.61, -1.612, 15.225], [-1.093, -0.166, 15.225], [-7.605, 8.22, 15.225], [-11.111, 0.991, 15.225], [-1.594, 2.437, 15.225], [-6.102, 0.412, 15.225], [-11.612, 3.593, 15.225], [-2.095, 5.039, 15.225], [-6.603, 3.015, 15.225], [-2.596, 7.642, 15.225], [-7.104, 5.618, 15.225], [-13.323, 4.673, 13.46], [-13.824, 7.276, 13.46], [-4.307, 8.722, 13.46], [-8.815, 6.697, 13.46], [-12.321, -0.533, 13.46], [-2.804, 0.913, 13.46], [-7.312, -1.111, 13.46], [-12.822, 2.07, 13.46], [-3.305, 3.516, 13.46], [-7.813, 1.492, 13.46], [-3.806, 6.119, 13.46], [-8.314, 4.094, 13.46], [-10.76, 5.062, 13.127], [-11.261, 7.665, 13.127], [-15.769, 5.641, 13.127], [-6.252, 7.087, 13.127], [-9.758, -0.143, 13.127], [-14.266, -2.168, 13.127], [-4.749, -0.722, 13.127], [-10.259, 2.46, 13.127], [-14.767, 0.435, 13.127], [-5.25, 1.881, 13.127], [-15.268, 3.038, 13.127], [-5.751, 4.484, 13.127], [-11.97, 3.539, 11.394], [-12.471, 6.142, 11.394], [-2.954, 7.588, 11.394], [-7.462, 5.563, 11.394], [-10.968, -1.666, 11.394], [-1.451, -0.22, 11.394], [-7.963, 8.166, 11.394], [-11.469, 0.936, 11.394], [-1.952, 2.382, 11.394], [-6.46, 0.358, 11.394], [-2.453, 4.985, 11.394], [-6.961, 2.961, 11.394], [-9.407, 3.928, 11.062], [-9.908, 6.531, 11.062], [-14.416, 4.507, 11.062], [-4.899, 5.953, 11.062], [-8.405, -1.277, 11.062], [-14.917, 7.11, 11.062], [-5.4, 8.555, 11.062], [-8.906, 1.326, 11.062], [-13.414, -0.699, 11.062], [-3.897, 0.747, 11.062], [-13.915, 1.904, 11.062], [-4.398, 3.35, 11.062], [-10.617, 2.405, 9.286], [-11.118, 5.008, 9.286], [-1.601, 6.454, 9.286], [-6.109, 4.429, 9.286], [-11.619, 7.61, 9.286], [-2.102, 9.056, 9.286], [-6.61, 7.032, 9.286], [-10.116, -0.198, 9.286], [-0.599, 1.248, 9.286], [-5.107, -0.776, 9.286], [-1.1, 3.851, 9.286], [-5.608, 1.827, 9.286], [-8.054, 2.794, 8.986], [-8.555, 5.397, 8.986], [-13.063, 3.373, 8.986], [-3.546, 4.819, 8.986], [-9.056, 8.0, 8.986], [-13.564, 5.976, 8.986], [-4.047, 7.422, 8.986], [-7.553, 0.192, 8.986], [-12.061, -1.832, 8.986], [-2.544, -0.387, 8.986], [-12.562, 0.77, 8.986], [-3.045, 2.216, 8.986], [-9.264, 1.271, 7.265], [-9.765, 3.874, 7.265], [-14.273, 1.85, 7.265], [-4.756, 3.296, 7.265], [-10.266, 6.477, 7.265], [-14.774, 4.452, 7.265], [-5.257, 5.898, 7.265], [-8.764, -1.332, 7.265], [-15.275, 7.055, 7.265], [-5.758, 8.501, 7.265], [-13.772, -0.753, 7.265], [-4.255, 0.693, 7.265], [-6.701, 1.661, 7.0], [-7.202, 4.263, 7.0], [-11.71, 2.239, 7.0], [-2.193, 3.685, 7.0], [-7.703, 6.866, 7.0], [-12.211, 4.842, 7.0], [-2.694, 6.288, 7.0], [-6.2, -0.942, 7.0], [-12.712, 7.444, 7.0], [-3.195, 8.89, 7.0], [-11.209, -0.364, 7.0], [-1.692, 1.082, 7.0]]}, "structure_after_dft": {"cell_A": [[-2.004, 10.411, 0.0], [-14.025, -3.47, 0.0], [0.0, 0.0, 32.402]], "symbols": ["In", "In", "Se", "Se", "In", "In", "Se", "Se", "In", "In", "Se", "Se", "In", "In", "Se", "Se", "In", "In", "Se", "Se", "In", "In", "Se", "Se", "In", "In", "Se", "Se", "In", "In", "Se", "Se", "In", "In", "Se", "Se", "In", "In", "Se", "Se", "In", "In", "Se", "Se", "Ru", "Ru", "Ru", "Ru", "Ru", "Ru", "Ru", "Ru", "Ru", "Ru", "Ru", "Ru", "Ru", "Ru", "Ru", "Ru", "Ru", "Ru", "Ru", "Ru", "Ru", "Ru", "Ru", "Ru", "Ru", "Ru", "Ru", "Ru", "Ru", "Ru", "Ru", "Ru", "Ru", "Ru", "Ru", "Ru", "Ru", "Ru", "Ru", "Ru", "Ru", "Ru", "Ru", "Ru", "Ru", "Ru", "Ru", "Ru", "Ru", "Ru", "Ru", "Ru", "Ru", "Ru", "Ru", "Ru", "Ru", "Ru", "Ru", "Ru", "Ru", "Ru", "Ru", "Ru", "Ru", "Ru", "Ru", "Ru", "Ru", "Ru", "Ru", "Ru", "Ru", "Ru", "Ru", "Ru", "Ru", "Ru", "Ru", "Ru", "Ru", "Ru", "Ru", "Ru", "Ru", "Ru", "Ru", "Ru", "Ru", "Ru", "Ru", "Ru", "Ru", "Ru", "Ru", "Ru", "Ru", "Ru", "Ru", "Ru", "Ru", "Ru", "Ru", "Ru", "Ru", "Ru", "Ru", "Ru", "Ru", "Ru", "Ru", "Ru", "Ru", "Ru", "Ru", "Ru", "Ru", "Ru", "Ru", "Ru", "Ru", "Ru", "Ru", "Ru", "Ru", "Ru", "Ru", "Ru", "Ru", "Ru", "Ru", "Ru", "Ru", "Ru", "Ru", "Ru", "Ru", "Ru", "Ru", "Ru", "Ru", "Ru", "Ru", "Ru"], "positions_A": [[-22.806, 4.721, 24.09], [-24.14, 5.622, 21.742], [-22.554, 7.043, 25.471], [-22.705, 7.054, 19.311], [-24.737, 8.306, 24.585], [-24.658, 8.476, 21.773], [-24.736, 10.728, 25.63], [-24.799, 9.69, 18.989], [-19.041, 4.75, 22.823], [-19.55, 5.524, 20.091], [-18.522, 6.906, 24.301], [-19.424, 8.156, 19.562], [-20.776, 8.139, 23.837], [-21.787, 8.799, 21.302], [-20.429, 10.598, 24.716], [-21.493, 11.198, 19.752], [-22.755, 11.652, 24.016], [-23.63, 11.39, 21.395], [-22.498, 14.152, 24.841], [-23.447, 13.876, 19.343], [-14.571, 4.386, 22.802], [-14.608, 3.262, 20.118], [-14.653, 6.825, 23.913], [-14.322, 6.058, 19.082], [-16.704, 8.091, 22.77], [-16.547, 8.142, 19.936], [-16.845, 10.312, 24.201], [-15.375, 11.04, 19.08], [-18.784, 11.454, 22.721], [-18.673, 11.236, 19.813], [-18.886, 13.889, 23.752], [-19.319, 14.409, 19.318], [-10.783, 4.8, 24.24], [-10.315, 5.07, 21.485], [-10.752, 7.082, 25.571], [-10.932, 7.142, 20.009], [-12.329, 8.381, 23.856], [-13.448, 8.032, 21.116], [-12.899, 10.464, 25.432], [-12.469, 10.1, 19.38], [-14.62, 11.577, 23.742], [-13.406, 11.992, 21.281], [-15.051, 13.937, 24.846], [-13.881, 14.117, 19.665], [0.028, 0.049, 17.554], [-0.482, 2.588, 17.557], [-4.924, 0.576, 17.626], [-9.444, -1.454, 17.47], [-0.962, 5.244, 17.653], [-5.45, 3.192, 17.512], [-9.977, 1.144, 17.505], [-1.458, 7.816, 17.621], [-5.995, 5.789, 17.635], [-10.469, 3.819, 17.587], [-6.467, 8.384, 17.557], [-10.957, 6.42, 17.579], [-13.409, 7.318, 17.198], [-11.903, -0.52, 17.279], [-2.409, 0.947, 17.24], [-6.902, -1.085, 17.188], [-12.418, 2.121, 17.222], [-2.908, 3.566, 17.215], [-7.382, 1.521, 17.318], [-12.899, 4.729, 17.259], [-3.41, 6.144, 17.242], [-7.902, 4.139, 17.192], [-3.914, 8.759, 17.253], [-8.433, 6.726, 17.182], [-14.676, 5.807, 15.55], [-13.173, -2.001, 15.55], [-3.656, -0.556, 15.55], [-10.168, 7.831, 15.55], [-13.674, 0.601, 15.55], [-4.157, 2.047, 15.55], [-8.665, 0.023, 15.55], [-14.175, 3.204, 15.55], [-4.658, 4.65, 15.55], [-9.166, 2.626, 15.55], [-5.159, 7.253, 15.55], [-9.667, 5.228, 15.55], [-12.113, 6.196, 15.212], [-10.61, -1.612, 15.212], [-1.093, -0.166, 15.212], [-7.605, 8.22, 15.212], [-11.111, 0.991, 15.212], [-1.594, 2.437, 15.212], [-6.102, 0.412, 15.212], [-11.612, 3.593, 15.212], [-2.095, 5.039, 15.212], [-6.603, 3.015, 15.212], [-2.596, 7.642, 15.212], [-7.104, 5.618, 15.212], [-13.323, 4.673, 13.464], [-13.824, 7.276, 13.464], [-4.307, 8.722, 13.464], [-8.815, 6.697, 13.464], [-12.321, -0.533, 13.464], [-2.804, 0.913, 13.464], [-7.312, -1.111, 13.464], [-12.822, 2.07, 13.464], [-3.305, 3.516, 13.464], [-7.813, 1.492, 13.464], [-3.806, 6.119, 13.464], [-8.314, 4.094, 13.464], [-10.76, 5.062, 13.13], [-11.261, 7.665, 13.13], [-15.769, 5.641, 13.13], [-6.252, 7.087, 13.13], [-9.758, -0.143, 13.13], [-14.266, -2.168, 13.13], [-4.749, -0.722, 13.13], [-10.259, 2.46, 13.13], [-14.767, 0.435, 13.13], [-5.25, 1.881, 13.13], [-15.268, 3.038, 13.13], [-5.751, 4.484, 13.13], [-11.97, 3.539, 11.41], [-12.471, 6.142, 11.41], [-2.954, 7.588, 11.41], [-7.462, 5.563, 11.41], [-10.968, -1.666, 11.41], [-1.451, -0.22, 11.41], [-7.963, 8.166, 11.41], [-11.469, 0.936, 11.41], [-1.952, 2.382, 11.41], [-6.46, 0.358, 11.41], [-2.453, 4.985, 11.41], [-6.961, 2.961, 11.41], [-9.407, 3.928, 11.079], [-9.908, 6.531, 11.079], [-14.416, 4.507, 11.079], [-4.899, 5.953, 11.079], [-8.405, -1.277, 11.079], [-14.917, 7.11, 11.079], [-5.4, 8.555, 11.079], [-8.906, 1.326, 11.079], [-13.414, -0.699, 11.079], [-3.897, 0.747, 11.079], [-13.915, 1.904, 11.079], [-4.398, 3.35, 11.079], [-10.617, 2.405, 9.311], [-11.118, 5.008, 9.311], [-1.601, 6.454, 9.311], [-6.109, 4.429, 9.311], [-11.619, 7.61, 9.311], [-2.102, 9.056, 9.311], [-6.61, 7.032, 9.311], [-10.116, -0.198, 9.311], [-0.599, 1.248, 9.311], [-5.107, -0.776, 9.311], [-1.1, 3.851, 9.311], [-5.608, 1.827, 9.311], [-8.054, 2.794, 8.998], [-8.555, 5.397, 8.998], [-13.063, 3.373, 8.998], [-3.546, 4.819, 8.998], [-9.056, 8.0, 8.998], [-13.564, 5.976, 8.998], [-4.047, 7.422, 8.998], [-7.553, 0.192, 8.998], [-12.061, -1.832, 8.998], [-2.544, -0.387, 8.998], [-12.562, 0.77, 8.998], [-3.045, 2.216, 8.998], [-9.264, 1.271, 7.309], [-9.765, 3.874, 7.309], [-14.273, 1.85, 7.309], [-4.756, 3.296, 7.309], [-10.266, 6.477, 7.309], [-14.774, 4.452, 7.309], [-5.257, 5.898, 7.309], [-8.764, -1.332, 7.309], [-15.275, 7.055, 7.309], [-5.758, 8.501, 7.309], [-13.772, -0.753, 7.309], [-4.255, 0.693, 7.309], [-6.701, 1.661, 7.035], [-7.202, 4.263, 7.035], [-11.71, 2.239, 7.035], [-2.193, 3.685, 7.035], [-7.703, 6.866, 7.035], [-12.211, 4.842, 7.035], [-2.694, 6.288, 7.035], [-6.2, -0.942, 7.035], [-12.712, 7.444, 7.035], [-3.195, 8.89, 7.035], [-11.209, -0.364, 7.035], [-1.692, 1.082, 7.035]]}}], "notes_on_the_results": {"notes": ["in the first cell, the atoms of the sheet's lowest plane lie from 1.42 to 2.44 Å over the contact's top plane, and the barriers are means over places that differ by up to 0.28 eV", "in the second cell, the atoms of the sheet's lowest plane lie from 1.42 to 2.44 Å over the contact's top plane, and the barriers are means over places that differ by up to 0.27 eV", "a bond in the sheet has changed by over 10%, so the barriers only say where the free sheet's edges would lie"]}, "run_times": ["starting structure from the learned potential PET-MAD, 2 runs (164 to 188 atoms): 337 to 362 s each on 16 vCPUs (AMD EPYC).", "r²SCAN+rVV10 relaxation in our DFT code, 5 runs (164 to 188 atoms): 2,980 to 6,064 s each on 60 vCPUs (AMD EPYC, Intel Xeon).", "r²SCAN+rVV10 single point in our DFT code, 2 runs (164 to 188 atoms): 325 to 630 s each on 60 vCPUs (AMD EPYC, Intel Xeon).", "r²SCAN+rVV10 single points on the whole and its two parts in our DFT code, 2 runs (164 to 188 atoms): 429 to 437 s each on 60 vCPUs (AMD EPYC)."]}